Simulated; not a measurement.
{"material": "amorphous Zn₀.₆Y₀.₄O₀.₇₃N₀.₃₁ on InGaSb₂", "family": "amorphous insulators on silicon, germanium and other cubic channels", "design": {"channel": "InGaSb2", "host": "Zn", "guest": "Y", "share": 0.4, "nitrogen": 0.3}, "what": "one cell of amorphous Zn₀.₆Y₀.₄O₀.₇₃N₀.₃₁", "formula": "Y24Zn36N18O45", "method": "Quenched from the melt with the learned potential PET-MAD, which also gave the vibrations, and relaxed with its cell in r²SCAN (our DFT code). The gap with vibrations is from one snapshot, so its difference from the gap at rest is noisy. A gap is at Γ. It passes over one filled level for every 20 anions, and up to as many empty ones that are spread over fewer than ten atoms. The optical permittivity is from r²SCAN in VASP.", "check_against_measurements": {"summary": "This method failed its check, against internal photoemission from one group on 12 channels and photoemission from seven groups on silicon. Between channels, a change in the insulator's conduction edge over the channel's valence edge was 0.68 eV off (root mean square), where 0.5 was allowed and predicting no change gives 0.70. A change of insulator was 0.69 eV off for electrons, against 0.64, and 0.87 for holes, against 0.92. Without silica, both were about twice as far off as predicting no change. Against internal photoemission, the conduction edges of insulators other than silica lay 0.5 eV too low on silicon, on average, and 0.5 eV too high on germanium. Barriers for holes were 0.7 eV too high on average, and Al₂O₃'s and HfO₂'s on silicon 0.9 to 2.3 eV too high. Nine of the alloy channels weren't compared, SiGe among them. The channel's gap, which the barrier for electrons subtracts, is unchecked, as are the density, the permittivity and the bonds.", "properties": {}}, "caveats": ["By our own rule, a cell is partly crystallised if its cations' strongest Bragg peak is over half a perfect crystal's. Glassy ones have 0.15 to 0.4 of it, and some lie between.", "The hybrid's gaps of these glasses can miss those of real films by about 2 eV either way. Silica's is 9.9 eV against a measured 8.9 (Afanas'ev and Stesmans, 2000)."], "quench_ps": 14.1, "partly_crystallised": false, "density_g_cm3": 5.309, "optical_permittivity_zz": 4.819, "gap_ev": {"r2scan": 1.916, "hse06": 2.796, "dielectric_dependent_pbe0": 3.18, "dielectric_dependent_pbe0_with_vibrations": 3.048}, "cations": {"Y": {"anions_around": 5.875, "median_bond_angstrom": 2.306}, "Zn": {"anions_around": 3.528, "median_bond_angstrom": 1.98}}, "largest_force_left_ev_angstrom": 0.057, "structure_from_learned_potential": {"lattice_angstrom": [[12.061, 0.0, 0.0], [0.0, 12.061, 0.0], [0.0, 0.0, 12.061]], "sites_fractional": [["Zn", 0.9844, 0.885, 0.077], ["O", 0.5684, 0.6868, 0.0898], ["Zn", 0.531, 0.099, 0.7209], ["N", 0.3889, 0.1724, 0.6804], ["Zn", 0.3225, 0.9542, 0.0687], ["O", 0.8798, 0.7142, 0.5838], ["O", 0.4883, 0.2544, 0.2373], ["Y", 0.3299, 0.0018, 0.8075], ["Y", 0.7314, 0.7029, 0.4463], ["O", 0.7875, 0.5504, 0.354], ["Zn", 0.3748, 0.7914, 0.6642], ["O", 0.3278, 0.934, 0.629], ["Zn", 0.658, 0.4887, 0.6955], ["Y", 0.7129, 0.8304, 0.1031], ["O", 0.1966, 0.4166, 0.3444], ["Y", 0.2613, 0.4992, 0.9822], ["O", 0.9615, 0.6087, 0.8348], ["Zn", 0.5463, 0.4448, 0.8957], ["O", 0.2452, 0.6591, 0.0949], ["Y", 0.1785, 0.1752, 0.0176], ["O", 0.6876, 0.4396, 0.1045], ["O", 0.1404, 0.2824, 0.1603], ["O", 0.6435, 0.8505, 0.9374], ["Zn", 0.7724, 0.1073, 0.72], ["O", 0.3923, 0.3155, 0.4565], ["O", 0.4199, 0.5457, 0.8892], ["Y", 0.9082, 0.896, 0.6214], ["Zn", 0.2365, 0.756, 0.9628], ["N", 0.4872, 0.0797, 0.8801], ["N", 0.6556, 0.0308, 0.6411], ["O", 0.0551, 0.6207, 0.2877], ["Y", 0.805, 0.65, 0.7438], ["Zn", 0.9342, 0.7167, 0.2281], ["O", 0.3086, 0.4321, 0.1443], ["O", 0.9908, 0.1473, 0.032], ["O", 0.0748, 0.5091, 0.0204], ["Y", 0.8952, 0.958, 0.3175], ["Zn", 0.5095, 0.9168, 0.4416], ["Zn", 0.519, 0.6707, 0.5819], ["N", 0.7669, 0.0975, 0.8926], ["Y", 0.977, 0.3866, 0.6359], ["O", 0.8469, 0.9529, 0.1217], ["Zn", 0.9823, 0.4406, 0.9081], ["Zn", 0.5881, 0.3063, 0.1158], ["N", 0.3563, 0.8661, 0.943], ["Zn", 0.7508, 0.9418, 0.8622], ["Zn", 0.9932, 0.2194, 0.1796], ["O", 0.2748, 0.3078, 0.9267], ["Zn", 0.9701, 0.6515, 0.9958], ["O", 0.829, 0.4741, 0.6884], ["Y", 0.7128, 0.5888, 0.1904], ["O", 0.5549, 0.9376, 0.1355], ["Y", 0.0974, 0.6593, 0.7289], ["Zn", 0.1751, 0.8837, 0.5638], ["O", 0.1686, 0.7717, 0.4464], ["O", 0.2235, 0.6308, 0.8452], ["N", 0.4488, 0.041, 0.3813], ["N", 0.3625, 0.6705, 0.3155], ["N", 0.0779, 0.8409, 0.6896], ["Zn", 0.7773, 0.3361, 0.7834], ["Y", 0.4692, 0.3234, 0.6256], ["O", 0.9399, 0.0082, 0.4859], ["N", 0.8609, 0.2342, 0.6816], ["Zn", 0.8118, 0.0988, 0.0542], ["O", 0.057, 0.3399, 0.7996], ["Y", 0.9497, 0.1834, 0.8547], ["Zn", 0.5355, 0.2813, 0.3874], ["O", 0.2189, 0.1431, 0.3662], ["N", 0.7224, 0.1949, 0.1534], ["N", 0.6581, 0.5677, 0.85], ["Zn", 0.8103, 0.3239, 0.0909], ["Zn", 0.669, 0.079, 0.4878], ["O", 0.7179, 0.0192, 0.3432], ["Y", 0.2207, 0.2663, 0.7504], ["Y", 0.1931, 0.7566, 0.2456], ["Y", 0.5306, 0.6997, 0.9087], ["N", 0.8473, 0.6858, 0.0975], ["O", 0.3253, 0.4121, 0.6831], ["O", 0.6605, 0.7485, 0.2751], ["O", 0.6602, 0.6048, 0.5931], ["Zn", 0.7457, 0.4812, 0.9512], ["O", 0.9418, 0.1389, 0.3035], ["O", 0.301, 0.1012, 0.1287], ["Y", 0.2976, 0.2832, 0.2634], ["Zn", 0.6009, 0.8814, 0.6511], ["O", 0.1403, 0.293, 0.5767], ["Y", 0.0157, 0.6714, 0.458], ["Zn", 0.6317, 0.1772, 0.9172], ["O", 0.0595, 0.8036, 0.9643], ["N", 0.6794, 0.2386, 0.4334], ["Zn", 0.8631, 0.4151, 0.3555], ["Zn", 0.4161, 0.2267, 0.9234], ["O", 0.5132, 0.7882, 0.7467], ["N", 0.358, 0.6428, 0.6063], ["N", 0.5812, 0.804, 0.5085], ["O", 0.3172, 0.8851, 0.2152], ["N", 0.1735, 0.1023, 0.8391], ["O", 0.6218, 0.3376, 0.7178], ["O", 0.9221, 0.3745, 0.209], ["O", 0.8333, 0.8287, 0.7874], ["Y", 0.2326, 0.433, 0.5147], ["Y", 0.5789, 0.0824, 0.238], ["Y", 0.3236, 0.0993, 0.5193], ["Zn", 0.5156, 0.9491, 0.9695], ["N", 0.8475, 0.3556, 0.9321], ["Zn", 0.1035, 0.0232, 0.7183], ["O", 0.1519, 0.0509, 0.5656], ["O", 0.0871, 0.5432, 0.5801], ["N", 0.547, 0.3044, 0.9612], ["O", 0.9464, 0.0192, 0.7628], ["O", 0.0403, 0.8614, 0.2232], ["Y", 0.4819, 0.7783, 0.2211], ["Y", 0.0477, 0.1618, 0.4584], ["O", 0.8872, 0.7804, 0.3746], ["Zn", 0.7827, 0.2674, 0.5476], ["Y", 0.0863, 0.4578, 0.1994], ["Zn", 0.3455, 0.5625, 0.7463], ["Zn", 0.3132, 0.0312, 0.2839], ["Zn", 0.7816, 0.1908, 0.3071], ["Zn", 0.3162, 0.6803, 0.4605], ["Zn", 0.3393, 0.5506, 0.2292], ["Zn", 0.993, 0.8695, 0.8355], ["O", 0.9272, 0.3259, 0.467]]}, "structure_after_r2scan": {"lattice_angstrom": [[11.852, 0.178, 0.35], [0.178, 11.903, 0.152], [0.35, 0.152, 12.119]], "sites_fractional": [["Zn", 0.9725, 0.8668, 0.0672], ["O", 0.5399, 0.6937, 0.0785], ["Zn", 0.5496, 0.0966, 0.7178], ["N", 0.4127, 0.1745, 0.6735], ["Zn", 0.32, 0.9489, 0.0872], ["O", 0.8188, 0.7377, 0.5886], ["O", 0.4943, 0.2459, 0.2327], ["Y", 0.3506, 0.988, 0.8048], ["Y", 0.7074, 0.7052, 0.4483], ["O", 0.8266, 0.5659, 0.3936], ["Zn", 0.4001, 0.801, 0.6243], ["O", 0.3062, 0.9407, 0.6289], ["Zn", 0.6645, 0.5238, 0.67], ["Y", 0.7055, 0.7936, 0.0973], ["O", 0.2151, 0.427, 0.3281], ["Y", 0.2783, 0.4979, 0.9916], ["O", 0.984, 0.5919, 0.832], ["Zn", 0.5581, 0.4381, 0.8661], ["O", 0.2279, 0.6177, 0.1408], ["Y", 0.181, 0.1771, 0.0201], ["O", 0.6706, 0.4557, 0.1119], ["O", 0.1425, 0.2989, 0.1549], ["O", 0.6427, 0.8441, 0.9361], ["Zn", 0.7773, 0.1101, 0.7359], ["O", 0.3905, 0.3072, 0.4552], ["O", 0.4289, 0.5419, 0.8758], ["Y", 0.885, 0.9087, 0.6247], ["Zn", 0.2309, 0.7709, 0.9455], ["N", 0.4985, 0.0793, 0.8834], ["N", 0.6867, 0.0145, 0.6482], ["O", 0.047, 0.6258, 0.3095], ["Y", 0.8309, 0.6546, 0.7577], ["Zn", 0.9312, 0.7234, 0.2388], ["O", 0.3713, 0.4262, 0.1382], ["O", 0.9929, 0.1597, 0.0348], ["O", 0.0846, 0.4985, 0.0183], ["Y", 0.8792, 0.9655, 0.3045], ["Zn", 0.524, 0.938, 0.4367], ["Zn", 0.4678, 0.6353, 0.4921], ["N", 0.7802, 0.0943, 0.9044], ["Y", 0.9881, 0.3837, 0.6408], ["O", 0.8303, 0.933, 0.1175], ["Zn", 0.9858, 0.4356, 0.9146], ["Zn", 0.528, 0.3626, 0.1159], ["N", 0.3528, 0.8674, 0.9592], ["Zn", 0.7576, 0.9407, 0.8783], ["Zn", 0.9805, 0.2498, 0.174], ["O", 0.2848, 0.3117, 0.93], ["Zn", 0.9908, 0.6419, 0.9892], ["O", 0.8349, 0.4925, 0.6641], ["Y", 0.7699, 0.5469, 0.2156], ["O", 0.5538, 0.9224, 0.1428], ["Y", 0.1343, 0.6407, 0.7171], ["Zn", 0.1605, 0.8802, 0.5723], ["O", 0.1414, 0.7849, 0.4376], ["O", 0.23, 0.6359, 0.8643], ["N", 0.4496, 0.0653, 0.3835], ["N", 0.3756, 0.6426, 0.3552], ["N", 0.0463, 0.7941, 0.6595], ["Zn", 0.7749, 0.3578, 0.7842], ["Y", 0.4948, 0.3311, 0.604], ["O", 0.8957, 0.0252, 0.4805], ["N", 0.8589, 0.2424, 0.6926], ["Zn", 0.8307, 0.0905, 0.0611], ["O", 0.0637, 0.3361, 0.8007], ["Y", 0.9553, 0.1834, 0.8563], ["Zn", 0.5244, 0.2261, 0.3902], ["O", 0.2139, 0.1463, 0.3651], ["N", 0.738, 0.1846, 0.1614], ["N", 0.664, 0.5869, 0.8336], ["Zn", 0.7559, 0.3089, 0.0616], ["Zn", 0.7179, 0.0693, 0.4908], ["O", 0.6946, 0.9934, 0.3489], ["Y", 0.2425, 0.2752, 0.7552], ["Y", 0.1782, 0.7574, 0.2562], ["Y", 0.5178, 0.7116, 0.9016], ["N", 0.8677, 0.6708, 0.1038], ["O", 0.3415, 0.4185, 0.6686], ["O", 0.6607, 0.7051, 0.2678], ["O", 0.5995, 0.5548, 0.5333], ["Zn", 0.7284, 0.5039, 0.9577], ["O", 0.9405, 0.1466, 0.2944], ["O", 0.3004, 0.1015, 0.136], ["Y", 0.3024, 0.2754, 0.2519], ["Zn", 0.6035, 0.8758, 0.6479], ["O", 0.1637, 0.2819, 0.582], ["Y", 0.9825, 0.6748, 0.4782], ["Zn", 0.6385, 0.1716, 0.9281], ["O", 0.0632, 0.803, 0.9516], ["N", 0.6806, 0.2359, 0.4481], ["Zn", 0.8895, 0.4229, 0.3882], ["Zn", 0.4294, 0.2281, 0.9249], ["O", 0.485, 0.8338, 0.7566], ["N", 0.3228, 0.657, 0.6138], ["N", 0.5442, 0.8033, 0.5145], ["O", 0.318, 0.8771, 0.2362], ["N", 0.1854, 0.1058, 0.8391], ["O", 0.6216, 0.3677, 0.72], ["O", 0.9128, 0.4044, 0.2282], ["O", 0.8448, 0.8301, 0.8031], ["Y", 0.2459, 0.4266, 0.5038], ["Y", 0.5885, 0.0778, 0.2214], ["Y", 0.3111, 0.1157, 0.5252], ["Zn", 0.5195, 0.9514, 0.9833], ["N", 0.8364, 0.3718, 0.931], ["Zn", 0.1194, 0.054, 0.7126], ["O", 0.1282, 0.0435, 0.5575], ["O", 0.0889, 0.535, 0.5714], ["N", 0.5596, 0.309, 0.9656], ["O", 0.9639, 0.0182, 0.7569], ["O", 0.0355, 0.8637, 0.2101], ["Y", 0.4789, 0.7573, 0.2318], ["Y", 0.0378, 0.155, 0.4456], ["O", 0.872, 0.7935, 0.376], ["Zn", 0.782, 0.2685, 0.5591], ["Y", 0.0891, 0.4805, 0.201], ["Zn", 0.3691, 0.566, 0.7362], ["Zn", 0.3182, 0.0286, 0.2952], ["Zn", 0.7749, 0.2185, 0.3088], ["Zn", 0.2652, 0.689, 0.4711], ["Zn", 0.3369, 0.5346, 0.2508], ["Zn", 0.0098, 0.8576, 0.811], ["O", 0.9442, 0.3145, 0.4799]]}, "run_times": ["r²SCAN and HSE06 on the channel's crystal in our DFT code (8 atoms): 296 s on 16 vCPUs (Intel Xeon).", "melt, quench and vibrations of the glass with PET-MAD, 6 runs (123 atoms): 1,977 to 2,168 s each on 4 vCPUs (AMD EPYC).", "r²SCAN relaxation of the glass in our DFT code, 6 runs (123 atoms): 264 to 747 s each on 16 vCPUs (AMD EPYC, Intel Xeon).", "levels of the glass in our DFT code, once with HSE06 and twice with dielectric-dependent PBE0, 6 runs (123 atoms): 520 to 1,004 s each on 16 vCPUs (AMD EPYC, Intel Xeon).", "melt and quench of the insulator on the channel with PET-MAD, 10 runs (303 atoms): 586 to 1,377 s each on 16 vCPUs (AMD EPYC, Intel Xeon).", "r²SCAN relaxation of the stack in our DFT code, 10 runs (303 atoms): 472 to 1,339 s each on 16 vCPUs (AMD EPYC, Intel Xeon)."]}